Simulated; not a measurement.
{"formula": "WRhP2", "space_group": "P6_3/mmc", "property": "relaxed structure and formation energy", "method": {"name": "r²SCAN", "program": "our DFT code", "known_error": "On compounds other than oxides and halides in our tests, it missed measured formation enthalpies by 0.06 eV per atom and volumes by 1.6% on average. Its competing phases and elements may have used any of our builds. Put on one zero, their energies agreed within 0.13 meV per atom in nine of ten, but about one magnetic run in fifty ended in another state."}, "notes": ["A learned potential took the relaxation's first steps, and DFT finished it. No distortion of lower symmetry was looked for, except any that an order of spins or orbitals brings, so the crystal may be unstable against one.", "The values with spin–orbit coupling rest on a further run, with no atom moved. All the others leave it out. In our tests on six compounds, our DFT code and VASP differed by 0.01 eV per atom on average in the coupling's effect on the formation energy.", "The hull is built from a list of measured and predicted phases of these elements, in the same method. Most of those were relaxed by a learned potential and then loosely by DFT, which in a few left the potential's cell as it was.", "In our tests the cohesive energies of 22 transition metals missed by 0.4 eV per atom on average, and a compound carries its elements' errors in proportion.", "The states at the Fermi level are averaged over about 0.1 eV.", "The formation energy is relative to bcc W, fcc Rh and black P (measured enthalpies usually start from red P or else from white P, which lies higher).", "Our list of phases has no other structure of this formula, so none was compared."], "values": {"formation_energy_eV_per_atom": -0.551, "energy_above_hull_meV_per_atom": 58, "cohesive_energy_eV_per_atom": 5.6, "band_gap_eV": 0.0, "states_at_fermi_level_per_eV_per_atom": 0.44, "unenhanced_sommerfeld_coefficient_mJ_per_K2_per_mol_of_atoms": 1.04, "density_g_per_cm3": 10.0, "volume_Å3_per_atom": 14.47, "magnetic_order": "none", "formation_energy_with_spin_orbit_eV_per_atom": -0.531, "band_gap_with_spin_orbit_eV": 0.0, "states_at_fermi_level_with_spin_orbit_per_eV_per_atom": 0.43, "dimensions_of_bonding": 3, "is_polar": false, "nearest_neighbours_Å": {"Rh–P": 2.41, "W–P": 2.47}, "neighbours": {"W": "6 P at 2.47 Å, 2 Rh at 2.93 Å and 6 W at 3.38 Å [WP₆ trigonal prism]", "Rh": "6 P at 2.41 Å and 2 W at 2.93 Å [RhP₆ octahedron]", "P": "3 Rh at 2.41 Å and 3 W at 2.47 Å"}, "shortest_distances_of_other_pairs_Å": {"Rh–Rh": 3.38}, "lowest_mixture_of_other_formulas": [{"formula": "WP", "space_group": "P-6m2", "share_of_atoms": 0.5, "formation_energy_eV_per_atom": -0.426, "structure_is_by_analogy": true}, {"formula": "RhP2", "space_group": "P2_1/c", "share_of_atoms": 0.25, "formation_energy_eV_per_atom": -0.741, "structure_is_from": "the Materials Project"}, {"formula": "Rh2P", "space_group": "Fm-3m", "share_of_atoms": 0.25, "formation_energy_eV_per_atom": -0.844, "structure_is_from": "the Materials Project"}], "energy_above_that_mixture_meV_per_atom": 58}, "structure": {"cell": {"a": 3.379, "c": 11.712}, "sites": [["W", "2b", 0, 0, 0.25], ["Rh", "2a", 0, 0, 0], ["P", "4f", "1/3", "2/3", 0.1209]], "relaxed_in": "r²SCAN", "before_relaxation": {"source": "a calculated one from the Alexandria database", "space_group": "P6_3/mmc", "cell": {"a": 3.397, "c": 11.777}, "sites": [["W", "2b", 0, 0, 0.25], ["Rh", "2a", 0, 0, 0], ["P", "4f", "1/3", "2/3", 0.1214]]}}, "notes_on_the_results": {"notes": ["Through its 6 P, W shares faces with 2 Rh, edges with 6 W, and corners with 12 Rh. Through its 6 P, Rh shares faces with 2 W, edges with 6 Rh, and corners with 12 W.", "No lower state came from starting with parallel or opposed spins."]}, "run_times": {"relaxation_and_ground_state": ["The learned potential PET-MAD, first guess at the structure, which DFT may not use (8 atoms): 11 s on 4 vCPUs (AMD EPYC).", "Our DFT code, r²SCAN single point, 10 runs: from 5 s (8 atoms, 363 k-points, light settings) to 26 s (16 atoms, 242 k-points, spin-polarised, light settings) on 4 vCPUs (AMD EPYC), summing to 92 s.", "Our DFT code, r²SCAN single point, 2 runs (16 atoms, 162 k-points, spin-polarised, light settings): 10 s each on 16 vCPUs (AMD EPYC).", "Our DFT code, r²SCAN relaxation (8 atoms, 484 k-points, 6 steps): 13 s on 4 vCPUs (AMD EPYC).", "Our DFT code, r²SCAN single point with band energies (8 atoms, 576 k-points, bands at 180 k-points): 10 s on 4 vCPUs (AMD EPYC).", "Our DFT code, r²SCAN single point with density of states (8 atoms, 243 k-points, 1,944-point k-mesh for the density of states): 9 s on 4 vCPUs (AMD EPYC).", "Our DFT code, r²SCAN+SOC single point with density of states (8 atoms, 243 k-points, 1,944-point k-mesh for the density of states): 12 s on 16 vCPUs (AMD EPYC).", "Together these used 18 vCPU-minutes."]}}